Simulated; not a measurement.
{"formula": "MgZn3S4", "space_group": "I-42m", "property": "phonon spectrum", "method": {"name": "harmonic phonons by finite displacements in r²SCAN", "program": "The DFT code for the forces and phonopy 4.13 for the interpolation, with our own scripts for the force constants and sums", "known_error": "In our tests of r²SCAN on insulators without moments, the highest optical frequency at Γ, without any longitudinal shift, was typically 1.3% from the measured one (91 crystals) and the entropy at 298 K 1.2% (62), with nine in ten within about 6 and 4%, but one soft polar mode was 30% too low."}, "notes": ["The force constants are from frozen waves at 4 distinct wavevectors, on a superlattice that is at least 10 Å across.", "The LO–TO splitting is from Born charges and ε∞ found by perturbation theory with r²SCAN.", "The optical frequencies at Γ are without the shift of the longitudinal modes.", "The sums over the modes are given whether or not the crystal survives to each temperature, and leave out anharmonicity and thermal expansion.", "An instability between the calculated wavevectors could be missed, as could a weak one to a uniform strain.", "The Debye temperature is that of a Debye spectrum with the same mean frequency, and can lie far from the usual one, which rests on the sound waves.", "The dispersion's lines are in the reciprocal axes of the conventional cell, and run from Γ up to the wave that doubles the primitive cell. A point with * is interpolated, which is least sure for the lowest branches, and can make a real mode imaginary. At ζ = 0 the longitudinal modes have their shift for that direction.", "Wavevectors q are in the reciprocal axes of the conventional cell.", "The remaining notes are on the crystal's structure and ground state.", "The gap in r²SCAN is typically 20 to 30% too narrow, by our tests."], "structure": {"cell": {"a": 5.459, "c": 10.907}, "sites": [["Mg", "2a", 0, 0, 0], ["Zn", "2b", 0, 0, 0.5], ["Zn", "4d", 0, 0.5, 0.25], ["S", "8i", 0.2423, 0.2423, 0.3718]], "relaxed_in": "r²SCAN", "starting_structure": "a calculated one from the Alexandria database"}, "values": {"has_imaginary_modes": false, "highest_frequency_cm-1": 395, "optical_frequencies_at_gamma_cm-1": [97, 97, 102, 125, 130, 130, 212, 212, 232, 276, 276, 292, 293, 296, 306, 306, 319, 320, 353, 353, 369], "highest_longitudinal_frequency_at_gamma_cm-1": 395, "frequencies_at_zone_boundary_cm-1": {"q = (1/2, 1/2, 0)": [69, 71, 75, 77, 78, 90, 111, 126, 175, 198, 214, 220, 276, 279, 280, 292, 296, 307, 323, 323, 328, 356, 358, 373], "q = (1/2, 0, 1/2)": [72, 85, 88, 93, 99, 104, 128, 136, 150, 185, 208, 210, 279, 289, 290, 295, 295, 308, 311, 325, 327, 352, 372, 382], "q = (0, 0, 1)": [74, 74, 85, 85, 92, 104, 105, 105, 137, 175, 231, 231, 282, 282, 295, 298, 298, 315, 317, 320, 330, 355, 355, 392]}, "dispersion_cm-1": {"(ζ, 0, 0)": {"ζ = 0": [0, 0, 0, 97, 97, 102, 125, 130, 131, 212, 214, 232, 276, 292, 293, 296, 306, 306, 314, 319, 320, 353, 369, 390], "ζ = 1/4*": [45, 52, 74, 96, 103, 106, 111, 126, 138, 208, 209, 226, 279, 288, 293, 295, 299, 308, 310, 324, 324, 352, 369, 388], "ζ = 1/2*": [76, 81, 83, 88, 103, 111, 122, 137, 147, 193, 196, 218, 282, 286, 290, 294, 295, 306, 314, 326, 327, 352, 371, 382], "ζ = 3/4*": [78, 82, 88, 90, 94, 105, 112, 117, 152, 177, 213, 226, 280, 285, 293, 297, 298, 307, 318, 321, 326, 356, 370, 381], "ζ = 1": [74, 74, 85, 85, 92, 104, 105, 105, 137, 175, 231, 231, 282, 282, 295, 298, 298, 315, 317, 320, 330, 355, 355, 392]}, "(ζ, ζ, 0)": {"ζ = 0": [0, 0, 0, 97, 97, 102, 125, 130, 131, 212, 214, 232, 276, 292, 293, 296, 306, 306, 314, 319, 320, 353, 369, 390], "ζ = 1/8*": [28, 38, 58, 97, 100, 104, 115, 125, 137, 211, 211, 229, 276, 287, 292, 295, 303, 308, 315, 321, 323, 354, 365, 390], "ζ = 1/4*": [50, 72, 90, 98, 98, 101, 110, 115, 143, 205, 211, 223, 276, 282, 290, 296, 296, 309, 315, 323, 328, 355, 361, 386], "ζ = 3/8*": [66, 79, 79, 85, 92, 94, 104, 125, 159, 203, 216, 217, 276, 283, 285, 286, 302, 305, 320, 323, 327, 356, 360, 377], "ζ = 1/2": [69, 71, 75, 77, 78, 90, 111, 126, 175, 198, 214, 220, 276, 279, 280, 292, 296, 307, 323, 323, 328, 356, 358, 373]}, "(0, 0, ζ)": {"ζ = 0": [0, 0, 0, 97, 97, 102, 126, 130, 130, 212, 212, 237, 276, 276, 292, 296, 306, 306, 319, 320, 338, 353, 353, 395], "ζ = 1/4*": [23, 23, 41, 97, 97, 101, 123, 126, 126, 216, 216, 230, 277, 277, 295, 296, 305, 305, 320, 320, 337, 353, 353, 394], "ζ = 1/2*": [45, 45, 79, 95, 95, 97, 117, 117, 119, 212, 223, 223, 279, 279, 295, 301, 302, 302, 319, 323, 334, 354, 354, 393], "ζ = 3/4*": [64, 64, 90, 90, 94, 103, 109, 109, 122, 190, 229, 229, 281, 281, 295, 299, 299, 309, 317, 323, 331, 355, 355, 392], "ζ = 1": [74, 74, 85, 85, 92, 104, 105, 105, 137, 175, 231, 231, 282, 282, 295, 298, 298, 315, 317, 320, 330, 355, 355, 392]}}, "density_of_states": {"bin_width_cm-1": 20, "percent_of_modes": [0, 0, 1, 6, 13, 8, 5, 2, 1, 2, 9, 1, 0, 4, 16, 9, 9, 4, 6, 2]}, "mean_frequency_cm-1": 223, "mean_frequency_by_element_cm-1": {"Mg": 269, "Zn": 148, "S": 267}, "debye_temperature_of_the_mean_frequency_K": 427, "widest_gap_cm-1": 39, "branch_groups": [{"branches": 12, "range_cm-1": [0, 237], "kinetic_energy_percent": {"Zn": 64, "S": 25, "Mg": 11}}, {"branches": 9, "range_cm-1": [276, 338], "kinetic_energy_percent": {"S": 83, "Zn": 15}}, {"branches": 3, "range_cm-1": [351, 395], "kinetic_energy_percent": {"Mg": 50, "S": 49}}], "zero_point_energy_meV_per_atom": 41.4, "vibrational_free_energy_meV_per_atom": {"50 K": 41, "100 K": 38, "200 K": 23, "298 K": -1, "600 K": -118, "1000 K": -331}, "vibrational_entropy_J_per_K_mol_atoms": {"50 K": 2.7, "100 K": 8.6, "200 K": 19.8, "298 K": 28.2, "600 K": 44.7, "1000 K": 57.2}, "isochoric_heat_capacity_J_per_K_mol_atoms": {"50 K": 5.4, "100 K": 12.2, "200 K": 19.7, "298 K": 22.3, "600 K": 24.2, "1000 K": 24.7}, "isochoric_specific_heat_at_298_K_J_per_g_K": 0.512, "mean_on_site_force_constant_N_per_m": {"Mg": 121, "Zn": 109, "S": 149}, "rms_displacement_along_one_axis_at_298_K_Å": {"Mg": 0.105, "Zn": 0.104, "S": 0.093}, "rms_displacement_along_one_axis_at_0_K_Å": {"Mg": 0.058, "Zn": 0.048, "S": 0.05}, "rms_displacement_by_axis_at_298_K_Å": {"Mg": {"c": 0.105, "perpendicular to c": 0.104}, "Zn": {"c": 0.104, "perpendicular to c": 0.104}, "S": {"c": 0.093, "perpendicular to c": 0.093}}}, "ground_state": {"method": "r²SCAN", "program": "dft", "energy_above_hull_meV_per_atom": 17, "magnetic_order": "none"}, "notes_on_the_results": {"notes": ["The zone's boundary is listed only where a wave doubles the cell. The softest mode there has 75% of its kinetic energy on Zn and 25% on S, and moves the atoms mostly perpendicular to c. Zn moves furthest."]}, "run_times": {"this_property": ["r²SCAN single point, 11 runs (8 atoms, 128 k-points): 18 to 37 s each on 4 vCPUs (AMD EPYC), summing to 6.0 min.", "r²SCAN single point, 24 runs (16 atoms, 64 k-points): 7 to 15 s each on 16 vCPUs (AMD EPYC), summing to 4.7 min.", "r²SCAN DFPT permittivity and Born charges with their ground state (8 atoms, 5×5×5 k-mesh, further k-points of its own for the field's response): 6 s on 16 vCPUs (AMD EPYC).", "phonopy, phonon spectrum and thermal properties from given force constants (8 atoms): 3 s on 4 vCPUs (Intel Xeon).", "phonopy, phonon density of states from given force constants (8 atoms): 2 s on 4 vCPUs (Intel Xeon).", "phonopy, phonon dispersion from given force constants (8 atoms): 1 s on 4 vCPUs (Intel Xeon).", "Together these used 1.7 vCPU-hours."]}}